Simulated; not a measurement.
{"material": "amorphous SiO₂/largely crystalline HfO₂ with an oxide layer of 50% Lu and 50% Yb", "family": "dipole layers between amorphous silica and largely crystalline hafnia", "design": {"dopant": "Lu", "codopant": "Yb", "share": 50}, "added_cations_1e14_per_cm2": {"Lu": 3.63, "Yb": 3.63}, "method": "Learned potentials made this structure. NEP89 quenched the two films, and PET-MAD relaxed them, and then, with every mass set to 25 u, melted the middle of the stack at 5000 K, held it at 3200 K for 4.5 ps, cooled it to 1400 K in 9 ps and then to 100 K, and relaxed it. r²SCAN in VASP at 420 eV (PAW, Γ point, dipole correction) then relaxed it for up to 12 steps, towards 0.12 eV/Å. Atoms tagged 0 stayed where the potentials put them, and those tagged 2 moved as one body. A threshold shift is the vacuum step of a blank, which is the same stack with a layer of HfO₂, less this stack's. The learned potential is poor for open 4f shells, so it melted Lu in place of Yb, and only the DFT relaxation tells the two apart. There Yb is trivalent, with its 4f electrons held in the core, so their levels are left out of the gap. Our DFT code has no PAW file of Eu, Gd or Yb with 4f in the core, so VASP calculated these cells. The undoped ones are our DFT code's.", "check_against_measurements": "This method missed its check: for six elements, differences between mean shifts were 0.32 V off, where 0.25 was allowed and predicting no change gives 0.44. That supports a large change's direction, and not its size. The other quantities are unchecked. No measured shift was compared for Lu. No measured shift was compared for Yb.", "limits": "There is no silicon channel, gate metal or fixed charge, and the layer was put at the interface by hand. The potentials have no explicit long-range electrostatics. PET-MAD's energies favour large dipoles more than r²SCAN's do, so it probably exaggerates differences between layers. The slab's free faces can set its gap. The melt's height is fixed by an assumed volume for each oxide, which the added thickness mostly repeats.", "note": "This is one small glass. Its step scatters from glass to glass by 0.6 to 1.2 V, depending on the layer, so only the mean of many is a prediction. A state's shares are of its weight inside VASP's PAW spheres, and another division would give other shares.", "zero_of_the_shifts": "The blank only adds HfO₂ to HfO₂, which should shift nothing, yet its vacuum step lies 0.26 ± 0.05 V from that of the stack with no layer, for an unknown cause. So the zero of these shifts is unsure by about that much, and those from the blank were mostly more negative than the measured ones.", "threshold_shift_of_all_cells_V": {"mean": -0.288, "standard_error": 0.083, "cells": 128, "mean_from_the_stack_with_no_layer": -0.023}, "r2SCAN": {"vacuum_step_hafnia_less_silica_eV": -1.903, "slab_gap_eV": 3.233, "highest_filled_state_shares": {"O": 0.94, "Si": 0.0, "Hf": 0.0, "Lu": 0.05, "Yb": 0.0}, "lowest_empty_state_shares": {"O": 0.26, "Si": 0.0, "Hf": 0.73, "Lu": 0.0, "Yb": 0.0}, "threshold_shift_V": 0.613, "largest_force_left_eV_per_angstrom": 0.418, "dopants": {"Lu": {"effective_coordination_number": 4.88, "oxygen_bond_angstrom": 2.182, "share_of_its_oxygens_on_Si": 0.58, "share_of_its_oxygens_on_Hf": 0.42}, "Yb": {"effective_coordination_number": 5.68, "oxygen_bond_angstrom": 2.222, "share_of_its_oxygens_on_Si": 0.38, "share_of_its_oxygens_on_Hf": 0.62}}, "Si_O_Si_bridges": 38, "oxygens_on_one_Si": 19, "O_O_bonds": 0}, "structure_from_the_learned_potentials": {"cell_angstrom": [10.5, 10.5, 29.0], "elements": "O Si O Si O O O Si Si Si Si O O O O O O O Si O O O O O O O O Si Si O O O Si Si Si Si O O O O O Si O Si Si O O Si O O O Si Si Si O O Si O O O O O O O O O O Si Si O O Si O O O Hf Hf O O O O Hf Hf O O Hf O O O Hf Hf O Hf O O O O O O Hf Hf Hf O Hf Hf O O O O O O O O O Hf Hf Hf O O O O Hf Hf O O O Hf O O Hf O Hf Hf O Hf O O O O Hf O O O O Lu Lu O O O Lu O O O O Yb O O Yb O O Lu Yb Yb O", "tags": "00011100100010000111001100100010110000110000111000011111110011111011111012211122112222122111112111222211121111111112222122222211112121212212222211111111111111111111", "positions_angstrom": [[5.39, 8.342, 5.802], [2.246, 3.444, 5.886], [2.34, 6.485, 7.87], [9.716, 8.908, 17.07], [8.489, 4.268, 10.817], [3.118, 3.952, 9.868], [1.194, 2.421, 5.169], [0.856, 8.887, 6.385], [8.906, 3.712, 9.317], [4.861, 2.137, 6.501], [2.404, 6.354, 6.241], [0.125, 1.775, 7.494], [6.958, 9.168, 12.129], [1.341, 10.381, 5.947], [5.27, 7.155, 8.118], [6.27, 3.005, 6.513], [5.158, 4.375, 8.361], [1.47, 1.789, 9.754], [1.443, 1.663, 11.37], [3.984, 6.433, 11.697], [3.773, 2.955, 5.594], [7.704, 4.504, 8.397], [9.827, 10.265, 13.098], [2.73, 2.192, 12.208], [3.962, 6.274, 5.873], [1.108, 8.76, 7.982], [1.561, 0.066, 11.799], [6.443, 4.4, 7.366], [5.823, 9.786, 6.416], [7.312, 9.922, 5.827], [6.881, 0.473, 9.899], [1.628, 7.661, 5.646], [4.063, 3.537, 14.735], [3.771, 7.933, 11.175], [0.986, 2.712, 8.474], [5.941, 8.342, 8.974], [6.418, 5.698, 6.374], [5.719, 9.681, 8.045], [5.054, 2.563, 10.575], [0.81, 8.484, 17.133], [4.353, 1.982, 8.052], [0.433, 1.247, 5.99], [5.031, 0.62, 5.943], [8.786, 10.09, 6.38], [8.382, 0.511, 9.422], [4.979, 8.652, 10.239], [6.885, 0.145, 15.512], [1.553, 7.498, 8.884], [9.752, 8.802, 6.117], [9.444, 0.815, 5.528], [1.853, 4.984, 5.551], [9.012, 4.88, 12.179], [10.361, 6.992, 11.208], [0.696, 9.516, 12.699], [8.813, 7.39, 11.482], [0.01, 2.148, 12.0], [9.704, 1.419, 13.267], [0.692, 8.089, 11.998], [0.121, 3.906, 9.121], [8.699, 10.322, 7.995], [7.401, 8.126, 9.573], [3.848, 6.373, 18.065], [2.552, 7.973, 10.062], [0.255, 6.875, 9.654], [9.072, 9.933, 10.502], [2.088, 3.343, 7.485], [10.465, 5.528, 11.946], [8.004, 8.751, 10.986], [4.381, 3.191, 9.212], [8.781, 2.099, 9.377], [3.832, 9.172, 12.271], [5.295, 6.881, 6.516], [8.853, 8.048, 16.057], [7.77, 0.648, 23.827], [7.442, 9.398, 22.014], [2.167, 7.451, 18.603], [7.255, 3.948, 18.324], [0.925, 0.846, 20.188], [10.211, 0.653, 23.776], [4.913, 9.405, 21.818], [6.275, 7.831, 20.159], [2.408, 2.04, 19.724], [1.08, 4.148, 22.303], [2.519, 4.147, 23.829], [4.96, 7.653, 23.776], [8.916, 5.898, 23.403], [9.321, 6.026, 18.955], [7.77, 4.148, 23.831], [2.193, 2.398, 22.015], [10.427, 4.379, 18.292], [2.394, 8.794, 15.765], [8.207, 1.923, 13.261], [1.615, 5.294, 15.631], [8.729, 4.5, 16.972], [2.52, 0.647, 23.829], [0.86, 3.647, 16.482], [5.784, 9.955, 18.035], [3.914, 0.649, 19.651], [7.442, 2.4, 22.015], [3.664, 5.898, 23.404], [3.665, 9.397, 23.402], [6.33, 4.15, 22.304], [6.26, 7.138, 15.143], [4.686, 9.276, 19.661], [9.48, 1.793, 19.932], [2.192, 9.398, 22.014], [1.286, 5.822, 17.697], [8.81, 3.627, 19.597], [3.51, 7.753, 20.098], [4.193, 9.558, 15.22], [1.22, 3.77, 19.96], [2.692, 4.218, 14.185], [6.348, 5.676, 17.752], [4.12, 1.966, 15.22], [9.284, 7.519, 20.019], [1.079, 0.648, 22.303], [8.916, 2.399, 23.404], [10.211, 4.154, 23.773], [10.165, 2.405, 21.819], [9.566, 0.038, 16.8], [7.771, 7.648, 23.828], [1.08, 7.648, 22.301], [8.915, 9.398, 23.403], [2.52, 7.647, 23.827], [10.164, 9.408, 21.817], [10.163, 5.907, 21.817], [0.655, 1.618, 16.465], [5.367, 0.631, 13.187], [3.235, 9.077, 17.81], [4.964, 6.258, 16.379], [2.192, 5.897, 22.014], [7.45, 0.394, 17.495], [6.329, 7.648, 22.303], [10.182, 2.194, 18.144], [6.329, 0.648, 22.302], [3.026, 6.875, 15.631], [7.442, 5.898, 22.017], [10.211, 7.653, 23.773], [0.763, 7.652, 20.101], [3.665, 2.397, 23.405], [4.915, 2.404, 21.82], [4.96, 4.152, 23.775], [4.961, 0.65, 23.775], [4.913, 5.907, 21.819], [5.298, 0.335, 11.095], [3.792, 4.227, 11.824], [1.605, 9.26, 14.006], [0.067, 6.057, 14.927], [5.159, 3.603, 13.542], [6.482, 1.952, 14.359], [4.516, 4.398, 16.024], [2.114, 0.348, 15.909], [2.441, 1.972, 17.801], [6.74, 2.255, 17.307], [5.17, 6.066, 19.67], [7.904, 0.776, 19.488], [8.253, 4.983, 13.516], [3.255, 0.419, 13.657], [9.041, 8.82, 18.575], [0.024, 1.782, 14.606], [3.995, 0.624, 17.071], [6.109, 9.12, 14.186], [8.517, 6.062, 15.468], [6.177, 4.22, 20.057]]}, "structure_after_r2SCAN": {"cell_angstrom": [10.5, 10.5, 29.0], "elements": "O Si O Si O O O Si Si Si Si O O O O O O O Si O O O O O O O O Si Si O O O Si Si Si Si O O O O O Si O Si Si O O Si O O O Si Si Si O O Si O O O O O O O O O O Si Si O O Si O O O Hf Hf O O O O Hf Hf O O Hf O O O Hf Hf O Hf O O O O O O Hf Hf Hf O Hf Hf O O O O O O O O O Hf Hf Hf O O O O Hf Hf O O O Hf O O Hf O Hf Hf O Hf O O O O Hf O O O O Lu Lu O O O Lu O O O O Yb O O Yb O O Lu Yb Yb O", "tags": "00011100100010000111001100100010110000110000111000011111110011111011111012211122112222122111112111222211121111111112222122222211112121212212222211111111111111111111", "positions_angstrom": [[5.39, 8.342, 5.802], [2.246, 3.444, 5.886], [2.34, 6.485, 7.87], [9.692, 9.369, 16.841], [8.521, 4.376, 10.801], [3.129, 4.03, 9.835], [1.194, 2.421, 5.169], [0.856, 8.887, 6.385], [8.912, 3.743, 9.322], [4.861, 2.137, 6.501], [2.404, 6.354, 6.241], [0.125, 1.775, 7.494], [6.979, 9.26, 12.115], [1.341, 10.381, 5.947], [5.27, 7.155, 8.118], [6.27, 3.005, 6.513], [5.158, 4.375, 8.361], [1.55, 1.814, 9.705], [1.436, 1.819, 11.313], [3.876, 6.589, 11.75], [3.773, 2.955, 5.594], [7.704, 4.504, 8.397], [9.82, 10.476, 13.064], [2.646, 2.436, 12.197], [3.962, 6.274, 5.873], [1.108, 8.76, 7.982], [1.568, 0.244, 11.762], [6.443, 4.4, 7.366], [5.823, 9.786, 6.416], [7.312, 9.922, 5.827], [6.906, 0.481, 9.869], [1.628, 7.661, 5.646], [4.087, 3.884, 14.596], [3.734, 8.079, 11.168], [0.986, 2.712, 8.474], [5.941, 8.342, 8.974], [6.418, 5.698, 6.374], [5.719, 9.681, 8.045], [5.0, 2.524, 10.541], [0.783, 8.91, 16.964], [4.353, 1.982, 8.052], [0.433, 1.247, 5.99], [5.031, 0.62, 5.943], [8.786, 10.09, 6.38], [8.408, 0.54, 9.408], [4.999, 8.661, 10.242], [6.909, 0.621, 15.387], [1.553, 7.498, 8.884], [9.752, 8.802, 6.117], [9.444, 0.815, 5.528], [1.853, 4.984, 5.551], [9.004, 5.022, 12.159], [10.378, 7.097, 11.235], [0.683, 9.708, 12.654], [8.812, 7.446, 11.491], [-0.034, 2.288, 11.826], [9.666, 1.632, 13.121], [0.666, 8.264, 11.979], [0.121, 3.906, 9.121], [8.699, 10.322, 7.995], [7.403, 8.144, 9.574], [3.795, 6.789, 17.854], [2.544, 8.062, 10.032], [0.27, 6.896, 9.686], [9.098, 9.962, 10.489], [2.088, 3.343, 7.485], [10.486, 5.634, 11.974], [8.004, 8.805, 10.967], [4.364, 3.2, 9.198], [8.784, 2.13, 9.381], [3.799, 9.387, 12.177], [5.295, 6.881, 6.516], [8.815, 8.561, 15.784], [7.732, 1.206, 23.561], [7.404, 9.956, 21.748], [2.126, 7.878, 18.428], [7.216, 4.436, 18.11], [0.921, 1.398, 19.946], [10.173, 1.21, 23.51], [4.876, 9.962, 21.551], [6.224, 8.373, 19.917], [2.402, 2.582, 19.473], [1.042, 4.705, 22.036], [2.482, 4.704, 23.563], [4.923, 8.21, 23.51], [8.878, 6.456, 23.136], [9.334, 6.503, 18.699], [7.732, 4.705, 23.565], [2.155, 2.955, 21.748], [10.398, 4.833, 18.015], [2.436, 9.199, 15.679], [8.166, 2.126, 13.039], [1.551, 5.745, 15.411], [8.686, 4.958, 16.768], [2.482, 1.204, 23.562], [0.808, 4.091, 16.222], [5.752, 10.474, 17.865], [3.861, 1.161, 19.417], [7.404, 2.957, 21.749], [3.627, 6.455, 23.137], [3.628, 9.954, 23.136], [6.292, 4.707, 22.038], [6.279, 7.498, 14.979], [4.608, 9.769, 19.431], [9.483, 2.308, 19.69], [2.154, 9.956, 21.748], [1.26, 6.264, 17.454], [8.791, 4.116, 19.335], [3.471, 8.206, 19.891], [4.24, 9.907, 15.144], [1.206, 4.297, 19.706], [2.694, 4.557, 14.083], [6.318, 6.162, 17.533], [4.176, 2.323, 15.08], [9.25, 7.966, 19.776], [1.041, 1.206, 22.037], [8.878, 2.956, 23.138], [10.173, 4.711, 23.507], [10.127, 2.963, 21.552], [9.593, 0.508, 16.634], [7.733, 8.205, 23.562], [1.042, 8.206, 22.034], [8.878, 9.955, 23.137], [2.482, 8.204, 23.56], [10.126, 9.965, 21.551], [10.126, 6.464, 21.551], [0.665, 2.057, 16.249], [5.39, 0.861, 13.05], [3.206, 9.527, 17.681], [4.914, 6.682, 16.161], [2.154, 6.454, 21.748], [7.437, 0.87, 17.337], [6.292, 8.206, 22.036], [10.19, 2.674, 17.909], [6.291, 1.205, 22.036], [3.001, 7.273, 15.428], [7.405, 6.455, 21.75], [10.173, 8.211, 23.507], [0.718, 8.164, 19.869], [3.627, 2.955, 23.138], [4.877, 2.961, 21.554], [4.922, 4.71, 23.509], [4.923, 1.207, 23.508], [4.876, 6.464, 21.553], [5.297, 0.391, 10.992], [3.682, 4.44, 11.766], [1.619, 9.52, 13.943], [-0.015, 6.529, 14.779], [5.126, 3.894, 13.34], [6.46, 2.285, 14.109], [4.645, 4.801, 15.803], [2.13, 0.762, 15.727], [2.454, 2.477, 17.555], [6.716, 2.717, 17.198], [5.166, 6.594, 19.422], [7.939, 1.238, 19.315], [8.22, 5.18, 13.484], [3.273, 0.688, 13.528], [8.963, 9.238, 18.321], [-0.046, 2.144, 14.431], [3.994, 1.084, 16.899], [6.226, 9.514, 14.156], [8.417, 6.52, 15.277], [6.171, 4.747, 19.851]]}, "run_times": ["melt and quench of 2 cells with the learned potential PET-MAD, 64 runs (164 atoms): 2,031 to 5,452 s each on 4 vCPUs (AMD EPYC, Intel Xeon).", "r²SCAN relaxation in VASP, 128 runs (164 atoms): 2,058 to 8,592 s each on 16 vCPUs (AMD EPYC, Intel Xeon).", "HSE06 single point in VASP, 4 runs (164 atoms): 1,301 to 2,022 s each on 16 vCPUs (AMD EPYC, Intel Xeon)."]}